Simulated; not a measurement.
{"formula": "RbPt2S3", "space_group": "R-3m", "property": "point defect", "of": {"defect": "S vacancy"}, "method": {"name": "r²SCAN supercell at one k-point, searched from several starting structures in PBEsol, corrected for its size, and set against HSE06's band edges", "program": "VASP 6.6.1, with our DFT code for the band edges and the permittivity, and pydefect 0.10.1 for the correction", "known_error": "Seven anion vacancies' levels were 0.6 eV from measured ones on average; formation energies were 0.5 eV off for Schottky and Frenkel pairs, nearly all in halides, and a like calculation of neutral oxygen vacancies was 0.8 eV off."}, "notes": ["Charges from +4 to −2 were calculated, in a supercell of 48 atoms whose images lie 10.6 Å apart. There, at one mean-value k-point, away from Γ, VASP relaxed 21 defect structures with PBEsol, and then, with r²SCAN, the best at each charge that the defect held. A relaxation stops, often at its first step in the second functional, once it is predicted to gain under 4 meV more in the first or 8 meV in the second, and that gain is counted. One that runs out of steps may have up to 50 meV left. The size correction (after Kumagai and Oba) uses a static permittivity of 5.3 to 12.5 by axis.", "The remaining notes are on the crystal's structure and ground state.", "The gap in r²SCAN is typically 20 to 30% too narrow, by our tests.", "With spin–orbit coupling a gap in r²SCAN is usually too narrow, so it needn't be nearer the real one than the gap without."], "caution": "Some of these results are doubtful; see the notes after them.", "structure": {"cell": {"a": 7.096, "c": 20.192}, "sites": [["Rb", "6c", 0, 0, 0.194], ["Pt", "3a", 0, 0, 0], ["Pt", "9e", 0.5, 0, 0], ["S", "18h", 0.1628, 0.8372, 0.6086]], "relaxed_in": "r²SCAN", "starting_structure": "a calculated one from the Materials Cloud three-dimensional crystals database, as copied in the data set Massive Atomic Diversity"}, "values": {"host_band_gap_eV": 2.17, "stable_charges": [2, 1, 0, -1], "transition_levels": [{"charges": "+2/+1", "above_valence_band_eV": 0.25, "below_conduction_band_eV": 1.92}, {"charges": "+1/0", "above_valence_band_eV": 0.57, "below_conduction_band_eV": 1.6}, {"charges": "0/-1", "above_valence_band_eV": 1.91, "below_conduction_band_eV": 0.26}], "formation_energy_with_fermi_level_at_valence_band_top_eV": {"+3": 1.46, "+2": 0.89, "+1": 1.14, "0": 1.71, "-1": 3.62, "-2": 5.79}, "formation_energy_with_fermi_level_in_mid_gap_eV": 1.71, "growth_for_these_energies": {"favours_the_defect": "most", "chemical_potentials_from_elements_at_0_K_eV": {"S": -1.05}, "in_equilibrium_with": ["solid Rb₂Pt₃S₄ from the Materials Project", "solid PtS from the Materials Project"]}, "opposite_growth": {"chemical_potentials_from_elements_at_0_K_eV": {"S": -0.09}, "in_equilibrium_with": ["solid PtS₂ from the Materials Project", "solid Rb₂S₅ from the Materials Project"], "adds_to_formation_energy_eV": 0.96}, "unpaired_electrons": {"+2": 0, "+1": 1, "0": 0, "-1": 1}, "capture_of_a_carrier": {"charge_before": 1, "captures": "electron", "zero_phonon_line_eV": 1.6, "relaxation_energy_eV": 0.35, "mean_phonon_energy_meV": 20, "huang_rhys_factor": 17.5, "classical_barrier_to_nonradiative_capture_eV": 1.12, "emission_peak_if_radiative_eV": 1.25, "emission_width_at_300_K_eV": 0.32}}, "ground_state": {"method": "r²SCAN", "program": "our DFT code", "energy_above_hull_meV_per_atom": 0, "magnetic_order": "none"}, "notes_on_the_results": {"notes": ["Aligned by the mean electrostatic potential, HSE06's valence-band top lies 0.49 eV below r²SCAN's, and its conduction-band bottom 0.25 eV above r²SCAN's, whose gap is 1.44 eV with the supercell's settings. These values leave out spin–orbit coupling, which narrows the ground state's gap by 0.10 eV. Unless it is said below, a deep level stays put while those edges move, so its depth changes by that edge's shift.", "At a charge of 0, its 3 nearest Pt (at first 2.34 to 2.40 Å away) move about 0.15 Å inwards. At a charge of −1, with one unpaired electron and 60% of the atoms' spin on one Pt and one S, its 3 nearest Pt (at first 2.34 to 2.40 Å away) move about 0.15 Å inwards. At a charge of +1, with one unpaired electron and 56% of the atoms' spin on two Pt and one S, its 3 nearest Pt (at first 2.34 to 2.40 Å away) move about 0.15 Å inwards. At a charge of +2, its 3 nearest Pt (at first 2.34 to 2.40 Å away) move about 0.1 Å inwards.", "At a charge of +1 the defect can capture an electron from the conduction-band bottom, which frees 1.60 eV. The atoms then move, by 5.5 amu^½ Å in mass-weighted distance, and give 0.35 eV to phonons, so the emission peaks at 1.25 eV. Of that relaxation, 0.06 eV is the correction for the cell's size, mostly for the ions' polarisation beyond it. The motion and its forces are only those within the cell. By the forces that set off that motion, the phonons' mean energy is 20 meV, and so the Huang–Rhys factor is 17. That makes the band 0.20 eV wide at half its height in the cold, and 0.32 eV at 300 K. The two states' parabolas cross 1.1 eV up, which is the classical barrier to capture without light. Any error in HSE06's gap passes into these energies. Stiff modes rule the phonons' mean energy, so the Huang–Rhys factor is a lower bound. In our tests in GaN, this method's emission peaks were 0.15 to 0.9 eV too low.", "That near the valence-band top, and at so high a charge, (+2/+1) may not lie in the gap at all, given the error of the correction for the cell's size.", "At a charge of +3, where it isn't stable, the last carriers may be the band's own, which only so small a cell holds near the defect. The level (+2/+1) lies inside r²SCAN's own valence band, and would leave the gap if it moved with that edge to HSE06's."]}, "run_times": {"this_property": ["Our DFT code, r²SCAN single point (12 atoms, 50 k-points): 7 s on 4 vCPUs (AMD EPYC).", "Our DFT code, HSE06 single point with band energies (12 atoms, 4×4×4 k-mesh, bands at 1 k-point): 53 s on 16 vCPUs (AMD EPYC).", "Our DFT code, r²SCAN single point with band energies (12 atoms, 4×4×4 k-mesh, bands at 4 k-points): 9 s on 4 vCPUs (AMD EPYC).", "Our DFT code, r²SCAN DFPT Γ-point phonons, permittivity and Born charges with their ground state (12 atoms, 108 k-points, further k-points of its own for the field's response): 54 s on 16 vCPUs (AMD EPYC).", "pydefect, finite-size charge corrections, 24 runs: 2 to 3 s each on 4 vCPUs, summing to 55 s.", "Its runs, timed or not, include those on the perfect crystal, and any on an element, but not those behind its hull of competing phases."]}}